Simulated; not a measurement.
{"formula": "C10H20N2O6", "space_group": "P2_1/c", "property": "orbital make-up of the electronic states", "method": {"name": "r²SCAN+rVV10, with Löwdin's projections of the states", "program": "our DFT code", "known_error": "In our tests on 61 crystals, our DFT code and VASP agreed within 0.05 eV on a centre and 1 point on a share nine times in ten, but another choice of orbitals often changes a share by 10 to 60% of itself, and typically moves a centre by 0.1 eV, or by 0.3 for an early metal's d and 0.7 for a metal's p."}, "notes": ["Our DFT code projects the states on free atoms' orbitals, made orthogonal by Löwdin's method, and our own script averages over energy, so counts and shares are approximate.", "A shell's centre is the mean energy of the middle 80% of its filled states, over all its element's atoms, and its marks are the means around their 10% and 90% points. Its count includes its share of the bonds, so a formally empty shell has one too.", "Energies are from the valence-band top, and states are counted down to −12 eV. A shell may have gaps between its marks, so its centre is a mean and needn't be a level. Weight in a distant band can pull a mark far out, and the centre too.", "The shares of the highest filled and the lowest empty state are means over any states that are degenerate with them. Those within 0.3 eV can differ, since a flatter band nearby can outweigh that state.", "The rest of the states lies in shells that aren't named, such as most elements' outer s, or in no orbital, as between the atoms.", "The remaining notes are on the crystal's structure and ground state.", "In a crystal of molecules, the gap in r²SCAN+rVV10 was typically 35 to 45% narrower than by G₀W₀ in our tests."], "caution": "Some of these results are doubtful; see the notes after them.", "values": {"filled_shells": {"C 2p": {"electrons_per_atom": 2.6, "centre_eV": -5.62, "lower_mark_eV": -9.2, "upper_mark_eV": -3.0}, "H 1s": {"electrons_per_atom": 0.7, "centre_eV": -5.77, "lower_mark_eV": -10.2, "upper_mark_eV": -2.8}, "O 2p": {"electrons_per_atom": 4.7, "centre_eV": -3.22, "lower_mark_eV": -7.3, "upper_mark_eV": -0.5}, "N 2p": {"electrons_per_atom": 3.6, "centre_eV": -6.97, "lower_mark_eV": -10.7, "upper_mark_eV": -3.0}}, "shares_within_0.3_eV_of_the_valence_band_top_percent": {"O 2p": 82, "C 2p": 7, "N 2p": 4, "H 1s": 2, "the rest": 5}, "shares_within_0.3_eV_of_the_conduction_band_bottom_percent": {"O 2p": 46, "C 2p": 44, "H 1s": 2, "the rest": 8}, "shares_of_the_highest_filled_state_percent": {"O 2p": 79, "C 2p": 9, "N 2p": 3, "H 1s": 2, "the rest": 7}, "shares_of_the_lowest_empty_state_percent": {"O 2p": 45, "C 2p": 43, "H 1s": 2, "the rest": 9}}, "structure": {"cell": {"a": 9.621, "b": 6.396, "c": 10.632, "beta": 101.9}, "sites": [["C", "4e", 0.0497, 0.0826, 0.4777], ["C", "4e", 0.1869, 0.6218, 0.3988], ["C", "4e", 0.2899, 0.7162, 0.8683], ["C", "4e", 0.339, 0.1477, 0.8344], ["C", "4e", 0.4362, 0.5251, 0.3075], ["H", "4e", 0.0783, 0.6803, 0.3768], ["H", "4e", 0.1232, 0.1835, 0.8404], ["H", "4e", 0.1541, 0.0299, 0.7218], ["H", "4e", 0.2143, 0.5729, 0.4994], ["H", "4e", 0.2542, 0.6645, 0.768], ["H", "4e", 0.2939, 0.5815, 0.9317], ["H", "4e", 0.3366, 0.2251, 0.266], ["H", "4e", 0.3721, 0.2054, 0.9326], ["H", "4e", 0.4073, 0.5702, 0.2054], ["H", "4e", 0.454, 0.5293, 0.6716], ["O", "4e", 0.0123, 0.1434, 0.3626], ["O", "4e", 0.1573, 0.1414, 0.5565], ["O", "4e", 0.4305, 0.7025, 0.387], ["N", "4e", 0.1927, 0.0654, 0.8183]], "relaxed_in": "r²SCAN+rVV10", "starting_structure": "a measured one from the Crystallography Open Database"}, "ground_state": {"method": "r²SCAN+rVV10", "program": "our DFT code", "energy_above_hull_meV_per_atom": 166, "magnetic_order": "none"}, "notes_on_the_results": {"notes": ["What a shell has below the lowest energy that is counted, as in the 2s bands of N, O and F, is left out, so its count can be short. That limit may run through a band here, so the marks and centres of H 1s and N 2p may depend on it."]}, "run_times": {"this_property": ["Our DFT code, r²SCAN+rVV10 single point with density of states (76 atoms, 36 k-points, 324-point k-mesh for the density of states): 1.7 min on 16 vCPUs (Intel Xeon)."]}}